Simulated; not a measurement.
{"material": "amorphous As₄₅Se₅₅", "family": "selector and phase-change alloys", "design": {"base": "Se", "second": "As", "second_percent": 45, "third": null, "third_percent": 0, "fourth": null, "fourth_percent": 0}, "nominal_atomic_percent": {"As": 45.0, "Se": 55.0}, "method": "One cell of this glass, which learned potentials quenched from the melt and DFT then relaxed. One cell's values scatter about the glass's. The melts were cooled under a load, which was chosen to bring six trial glasses near their measured densities. So fast a quench leaves more disorder than a real glass has, and the composition may really crystallise or unmix. VASP then calculated the cells in r²SCAN+rVV10 at one k-point, without spin. A cell counts as relaxed if no force is over 0.15 eV/Å. A learned potential proposes how the ions follow a strain or a field, and directions in which it slides are pinned. That can leave one cell's modulus a fifth too high. The moduli are Voigt's averages, an upper bound. Neighbours are counted within 0.4 Å of the sum of their covalent radii but not across four-membered rings, and their means are over the atoms. The mean bond length averages each kind of bond's median. The formation energy is from the elements' crystals and molecules, whose runs had their own cutoff and k-meshes, with no correction. The electrons' responses are plain r²SCAN's. The spectrum is of independent electrons on a finer mesh, with the empty bands raised by HSE06's shift. Tauc's line is fitted where α is 100,000 to 400,000 per cm. The index is at 1550 nm, from that spectrum alone. The index leaves out the defects' absorption, below the Tauc gap or under 0.25 eV in r²SCAN. A nearly gapless cell's index can be a fifth from the others'.", "check_against_measurements": {"summary": "Against measurements on chalcogenide films and glasses, this method's mean error, and its root-mean-square error in a change, were: density 3% low and 4% (32 cases, and 1 with no value); Young's modulus 14% low and 20% (32 cases); index 7% high and 11% (18 cases); dielectric constant κ 4% high and 24% (8 cases, and 2 with no value); Tauc gap 22% low and 29% (27 cases). Over amorphous materials of all sorts, they were 1% high and 2% for 50 bond lengths, and 1% high and 13% for 53 coordination numbers. Between like materials the Tauc gap did no better than predicting no change. There were too few cases to judge dielectric constant κ. No formation energy or thermal conductivity was compared.", "properties": {"density": {"bar": "met", "least_change_taken_as_resolved": "10%"}, "Young's modulus": {"bar": "missed, with an error in a change of 20%, against a bar of 13% and 44% for predicting no change", "least_change_taken_as_resolved": "22%"}, "refractive index": {"bar": "missed, with an error in a change of 11%, against a bar of 3.5% and 22% for predicting no change", "least_change_taken_as_resolved": "13%"}, "mean bond length": {"bar": "missed, with an error in a change of 2.7% among films, against a bar of 2% and 22% for predicting no change", "least_change_taken_as_resolved": "4%"}, "mean coordination number": {"bar": "missed, with an error in a change of 13% (15% among films), against a bar of 10% and 69% for predicting no change", "least_change_taken_as_resolved": "17%"}}, "failed": {"Tauc gap, between like materials": "an error in a change of 29%, against a bar of 9% and 24% for predicting no change"}}, "atoms_in_the_cell": {"As": 46, "Se": 56}, "density_g_per_cm3": 4.364, "youngs_modulus_gpa": 16.924, "mean_coordination": 2.451, "mean_bond_length_angstrom": 2.435, "formation_energy_ev_per_atom": -0.032, "static_dielectric_constant": 10.203, "refractive_index": 2.849, "tauc_gap_ev": 1.55, "bulk_modulus_gpa": 12.875, "shear_modulus_gpa": 6.606, "electronic_dielectric_constant": 7.702, "hse06_gap_between_levels_at_gamma_ev": 1.691, "failures": [], "structure_from_the_learned_potential": {"cubic_cell_side_angstrom": 14.466, "positions_angstrom": {"As": [[13.51, 14.097, 5.197], [11.452, 8.309, 14.461], [6.448, 7.584, 6.578], [11.296, 1.998, 6.952], [11.29, 11.786, 4.204], [10.806, 8.673, 3.139], [8.352, 4.865, 13.898], [5.253, 7.845, 10.918], [4.821, 9.299, 9.001], [1.747, 2.341, 10.578], [14.334, 6.633, 7.456], [4.605, 8.741, 5.268], [13.341, 6.157, 11.289], [4.638, 8.543, 0.687], [6.496, 2.024, 12.681], [7.646, 10.926, 5.507], [0.852, 5.139, 0.066], [0.932, 7.771, 5.471], [7.985, 8.89, 13.171], [14.302, 10.92, 13.087], [2.416, 1.894, 4.098], [2.261, 11.543, 1.389], [2.118, 3.792, 6.836], [9.392, 13.401, 4.075], [1.784, 0.411, 7.656], [10.482, 11.301, 11.933], [3.387, 10.492, 12.174], [8.126, 8.506, 4.973], [1.8, 13.951, 13.106], [5.537, 0.381, 3.915], [8.014, 13.122, 13.777], [6.777, 4.741, 10.467], [12.441, 8.924, 8.924], [10.091, 4.252, 8.953], [0.86, 5.221, 3.585], [4.635, 0.667, 6.261], [7.577, 1.899, 6.609], [3.117, 2.558, 12.702], [13.71, 3.177, 12.955], [10.94, 3.351, 1.034], [11.837, 7.575, 5.091], [10.173, 14.344, 1.899], [0.984, 12.549, 5.027], [5.54, 5.2, 1.285], [10.348, 6.744, 1.618], [13.39, 2.578, 8.136]], "Se": [[5.359, 2.88, 6.785], [14.225, 7.02, 13.42], [9.998, 8.317, 6.53], [2.656, 8.914, 6.735], [1.383, 9.728, 0.052], [5.841, 2.528, 10.393], [9.517, 9.816, 0.334], [4.331, 2.086, 2.7], [1.969, 6.451, 1.827], [10.805, 12.069, 9.654], [6.007, 5.379, 13.37], [7.615, 4.011, 1.581], [2.051, 12.559, 7.201], [10.726, 1.972, 3.0], [4.809, 5.853, 9.645], [6.641, 14.186, 7.19], [5.254, 11.002, 5.737], [13.473, 9.329, 5.546], [7.872, 4.853, 8.325], [7.957, 0.403, 0.975], [6.747, 14.197, 12.0], [1.323, 11.352, 11.225], [4.023, 10.196, 2.354], [8.768, 2.905, 12.541], [10.122, 1.804, 9.068], [11.559, 7.723, 10.924], [13.888, 0.198, 8.217], [2.878, 5.121, 4.935], [10.684, 4.316, 6.604], [7.807, 11.815, 3.248], [12.044, 12.608, 6.352], [7.53, 1.681, 4.219], [4.729, 11.319, 10.263], [0.759, 2.944, 2.68], [12.741, 9.241, 1.813], [14.305, 13.09, 14.183], [7.126, 9.079, 8.327], [12.957, 13.018, 3.008], [1.745, 1.571, 14.383], [12.153, 5.177, 2.084], [14.362, 3.235, 6.035], [1.625, 5.431, 8.505], [12.955, 11.16, 9.623], [8.24, 10.575, 11.435], [0.287, 8.372, 9.08], [2.809, 0.309, 9.832], [3.015, 8.131, 11.678], [2.166, 13.999, 3.495], [10.236, 13.483, 12.943], [11.817, 4.427, 12.07], [2.671, 4.935, 12.94], [12.616, 1.859, 0.137], [6.286, 7.406, 2.037], [3.605, 12.878, 14.354], [14.099, 1.422, 11.359], [6.081, 10.115, 13.983]]}}, "structure_relaxed_by_dft": {"cubic_cell_side_angstrom": 14.413, "positions_angstrom": {"As": [[13.541, 14.103, 5.223], [11.412, 8.282, 14.351], [6.474, 7.53, 6.547], [11.274, 1.98, 6.859], [11.324, 11.776, 4.12], [10.706, 8.75, 3.053], [8.389, 4.825, 13.831], [5.206, 7.777, 10.709], [4.815, 9.366, 8.875], [1.738, 2.32, 10.527], [14.213, 6.7, 7.368], [4.628, 8.713, 5.235], [13.347, 6.147, 11.25], [4.579, 8.434, 0.769], [6.499, 2.025, 12.689], [7.653, 10.898, 5.398], [0.833, 5.118, 0.102], [0.924, 7.757, 5.359], [7.903, 8.85, 13.062], [14.268, 10.728, 12.993], [2.497, 1.899, 4.043], [2.243, 11.485, 1.329], [2.123, 3.814, 6.872], [9.397, 13.341, 4.057], [1.839, 0.341, 7.64], [10.354, 11.281, 11.913], [3.394, 10.328, 12.204], [8.132, 8.47, 4.913], [1.742, 13.808, 12.975], [5.653, 0.465, 3.996], [7.864, 13.077, 13.79], [6.716, 4.741, 10.339], [12.442, 9.117, 8.968], [10.027, 4.217, 8.949], [0.836, 5.199, 3.636], [4.48, 0.652, 6.279], [7.39, 1.8, 6.959], [3.11, 2.463, 12.696], [13.676, 3.16, 12.884], [10.907, 3.414, 1.046], [11.819, 7.668, 4.985], [10.1, 14.352, 1.872], [1.019, 12.512, 4.992], [5.486, 5.133, 1.21], [10.278, 6.756, 1.56], [13.355, 2.498, 8.074]], "Se": [[5.196, 2.817, 7.04], [14.179, 7.025, 13.4], [10.014, 8.408, 6.477], [2.656, 8.867, 6.674], [1.443, 9.603, 0.046], [5.762, 2.53, 10.412], [9.438, 9.756, 0.27], [4.413, 2.054, 2.635], [1.854, 6.494, 1.849], [10.727, 12.061, 9.65], [6.061, 5.442, 13.28], [7.566, 3.937, 1.531], [2.139, 12.442, 7.159], [10.627, 2.022, 2.992], [4.751, 5.784, 9.447], [6.402, 13.985, 7.247], [5.255, 10.982, 5.714], [13.512, 9.388, 5.355], [7.815, 4.722, 8.189], [7.858, 0.46, 1.008], [6.597, 14.146, 11.998], [1.352, 11.228, 11.159], [3.973, 10.161, 2.39], [8.773, 2.877, 12.428], [10.178, 1.766, 9.016], [11.551, 7.68, 10.807], [13.835, 0.106, 8.198], [2.894, 5.054, 4.909], [10.712, 4.328, 6.619], [7.834, 11.755, 3.139], [12.007, 12.617, 6.312], [7.521, 1.864, 4.52], [4.739, 11.267, 10.317], [0.828, 2.952, 2.618], [12.679, 9.288, 1.741], [14.224, 12.897, 14.088], [7.152, 9.042, 8.303], [13.006, 13.064, 2.987], [1.669, 1.482, 14.303], [12.06, 5.214, 2.179], [14.394, 3.112, 5.99], [1.531, 5.483, 8.473], [12.959, 11.324, 9.78], [8.094, 10.639, 11.399], [0.304, 8.436, 8.976], [2.811, 0.279, 9.847], [3.035, 7.962, 11.68], [2.233, 13.932, 3.441], [10.095, 13.453, 12.964], [11.791, 4.443, 12.018], [2.812, 4.833, 13.112], [12.574, 1.911, 0.178], [6.246, 7.308, 2.085], [3.6, 12.766, 14.194], [14.029, 1.383, 11.283], [5.987, 10.007, 13.95]]}}, "run_times": ["melt and quench on a learned NEP in LAMMPS, and an anneal on PET-MAD-S 1.6, 6 runs (98 to 102 atoms): 1,092 to 1,535 s each on 4 vCPUs (AMD EPYC).", "r²SCAN+rVV10 relaxation in VASP, 6 runs (98 to 102 atoms): 554 to 2,174 s each on 16 vCPUs (AMD EPYC, Intel Xeon).", "r²SCAN response to a field in VASP, 4 runs (98 to 102 atoms): 1,520 to 2,463 s each on 16 vCPUs (AMD EPYC).", "r²SCAN+rVV10 force constants in VASP, 4 runs (98 to 102 atoms): 531 to 682 s each on 16 vCPUs (AMD EPYC).", "r²SCAN+rVV10 elastic constants in VASP, 6 runs (98 to 102 atoms): 700 to 1,324 s each on 16 vCPUs (AMD EPYC, Intel Xeon).", "HSE06 levels in VASP, 4 runs (98 to 102 atoms): 207 to 293 s each on 16 vCPUs (AMD EPYC, Intel Xeon).", "r²SCAN optical spectrum in VASP, 4 runs (98 to 102 atoms): 321 to 637 s each on 16 vCPUs (AMD EPYC)."]}